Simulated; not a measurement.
{"formula": "Fe5Ge3O12", "space_group": "Fdd2", "property": "band gap", "method": {"name": "HSE06, without phonons or spin–orbit coupling", "program": "dft", "known_error": "In our tests on 44 magnetic insulators of 3d metals, HSE06 missed the measured gap, mostly an edge of absorption, by 0.7 eV on average, and was usually too wide."}, "notes": ["HSE06's band edges were sought on its k-mesh, at points where the ground state's bands lie at or near their edges, and where its own levels pointed to a narrower gap. So a place that symmetry doesn't fix is usually taken from those bands, and is only rough.", "Coordinates of k are in the reciprocal axes of the conventional cell.", "The remaining notes are on the crystal's structure and ground state.", "r²SCAN+U can choose the wrong magnetic order, or give one to a crystal that really has none.", "With a U, an order of the d orbitals can distort a crystal far more than it really does."], "caution": "The crystal's structure or ground state is in some doubt; see the notes after the results.", "values": {"band_gap_eV": 1.59, "gap_type": "indirect, but nearly direct", "valence_top_at": "near k = (0.37, 0.5, 0)", "conduction_bottom_at": "Γ", "least_direct_gap_eV": 1.6, "least_direct_gap_at": "Γ", "sizes_of_the_largest_moments_within_atomic_spheres_μB": {"Fe": 4.01, "O": 0.13}}, "structure": {"cell": {"a": 9.724, "b": 9.753, "c": 18.87}, "sites": [["Fe", "8a", 0, 0, 0], ["Fe", "8a", 0, 0, 0.2665], ["Fe", "8a", 0, 0, 0.5437], ["Fe", "16b", 0.0051, 0.2554, 0.146], ["Ge", "8a", 0, 0, 0.7705], ["Ge", "16b", 0.0459, 0.2018, 0.3962], ["O", "16b", 0.0776, 0.3613, 0.2266], ["O", "16b", 0.1016, 0.3656, 0.4187], ["O", "16b", 0.1093, 0.3748, 0.5754], ["O", "16b", 0.1126, 0.326, 0.0664], ["O", "16b", 0.1222, 0.1038, 0.4666], ["O", "16b", 0.1216, 0.3456, 0.8768]], "relaxed_in": "r²SCAN+U (U = 2.5 eV on Fe)", "starting_structure": "a calculated one from the Materials Project"}, "ground_state": {"method": "r²SCAN+U", "program": "dft", "energy_above_hull_meV_per_atom": 29, "band_gap_eV": 1.06, "magnetic_order": "antiferromagnetic", "kind_of_order_is_decided_in_this_method": false}, "notes_on_the_results": {"notes": ["The remaining notes are on the crystal's structure and ground state.", "The crystal's relaxation began in space group I-42d with 40 atoms in the primitive cell, and didn't keep that symmetry.", "The magnetic order is undecided, since the lowest states are too close to rank with confidence."]}, "run_times": {"this_property": ["HSE06 single point with band energies (40 atoms, 3×3×3 k-mesh, bands at 7 k-points, spin-polarised): 5.0 min on 32 vCPUs (AMD EPYC)."]}}